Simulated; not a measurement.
{"formula": "Sr2SnBiP", "space_group": "P2_1/m", "property": "effective masses", "method": {"name": "r²SCAN+rVV10 without spin–orbit coupling or phonons, as the bare bands' conductivity masses, averaged over each edge's carriers at 300 K", "program": "The DFT code and BoltzTraP2 26.3.1", "known_error": "Without spin–orbit coupling, masses in compounds of Tl, Pb, Bi, Po or At can be far off, and in our tests on two lead chalcogenides were about four times the measured ones or more."}, "notes": ["A carrier's mass is the harmonic mean over directions.", "The distance to the next band is the least at one k-point, among the states within 0.1 eV of the edge.", "Spin–orbit coupling on its heavy atoms can change the masses markedly.", "Coordinates of k are in the reciprocal axes of the conventional cell.", "The remaining notes are on the crystal's structure and ground state.", "The ground state's two gaps alone don't show whether spin–orbit coupling has inverted the bands.", "Without spin–orbit coupling, the gap in r²SCAN+rVV10 of a compound of Pb, Bi or Po can be far wider than the real one, as it is in PbTe and Bi₂Te₃.", "With spin–orbit coupling a gap in r²SCAN+rVV10 is usually too narrow, unless the bands are inverted, so it needn't be nearer the real one than the gap without."], "caution": "Some of these results are doubtful; see the notes after them.", "structure": {"cell": {"a": 7.124, "b": 4.492, "c": 10.996, "beta": 105.62}, "sites": [["Sr", "2e", 0.1285, 0.25, 0.3648], ["Sr", "2e", 0.7746, 0.25, 0.0107], ["Sn", "2e", 0.3424, 0.25, 0.7804], ["Bi", "2e", 0.6381, 0.25, 0.3923], ["P", "2e", 0.0013, 0.25, 0.8238]], "relaxed_in": "r²SCAN+rVV10", "starting_structure": "a calculated one from the Alexandria database"}, "values": {"electron_mass_mₑ": 0.16, "electron_masses_by_direction_mₑ": {"along b": 0.079, "along c": 0.2, "normal to the bc plane": 0.78}, "electron_density_of_states_mass_mₑ": 0.23, "effective_density_of_conduction_states_at_300_K_per_cm3": 2.7e+18, "conduction_bottom_at": "zone-boundary point k = (0.5, 0, 0)", "distance_to_the_next_conduction_band_eV": 0.81, "hole_mass_mₑ": 1.2, "hole_masses_by_direction_mₑ": {"along b": 0.82, "at 2° from [101]": 1.1, "at 23° from [10−1]": 2.8}, "hole_density_of_states_mass_mₑ": 1.8, "effective_density_of_valence_states_at_300_K_per_cm3": 5.9e+19, "valence_top_at": "Γ", "distance_to_the_next_valence_band_eV": 0.37}, "ground_state": {"method": "r²SCAN+rVV10", "program": "dft", "energy_above_hull_meV_per_atom": 54, "magnetic_order": "none"}, "notes_on_the_results": {"notes": ["Spin–orbit coupling may invert these bands, which would make these masses false."]}, "run_times": {"this_property": ["r²SCAN+rVV10 single point with band energies, 6 runs (10 atoms, 72 k-points): from 8 s (bands at 48 k-points) to 34 s (bands at 266 k-points) on 16 vCPUs (AMD EPYC), summing to 2.0 min.", "BoltzTraP2, band interpolation and Boltzmann transport (10 atoms, 3 bands, 781 irreducible k-points): 23 s on 4 vCPUs (AMD EPYC).", "Together these used 34 vCPU-minutes."]}}